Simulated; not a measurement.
{"formula": "Y3Au2Zn4", "space_group": "C2/m", "property": "Mössbauer parameters", "of": {"nucleus": "197Au"}, "method": {"name": "r²SCAN", "program": "dft", "known_error": "Those of linear gold(I) were 11 to 38% too small, and those of square-planar gold(III) up to 1.9 mm/s off, most of all where the measured one is near zero."}, "notes": ["Spin–orbit coupling is left out, which can move the gradients at and beside Au. In our tests it moved some heavy elements' by next to nothing, and Bi's in Bi₂Se₃ by over half.", "The line was fitted to shifts from −1.47 to +2.45 mm/s, so one outside that range may be further off."], "values": {"sites": {"Au": {"isomer_shift_mm_per_s": null, "quadrupole_splitting_mm_per_s": 4.24, "Vzz_1e21_V_per_m2": 39.9, "asymmetry": 0.01, "Vzz_axis": "at 89° to its shortest bond (to Zn)"}}}, "structure": {"cell": {"a": 10.499, "b": 4.479, "c": 8.52, "beta": 113.98}, "sites": [["Y", "2a", 0, 0, 0], ["Y", "4i", 0.3269, 0, 0.34], ["Au", "4i", 0.3962, 0, 0.7293], ["Zn", "4i", 0.0431, 0, 0.3831], ["Zn", "4i", 0.2767, 0, 0.9489]], "relaxed_in": "r²SCAN", "starting_structure": "a calculated one from the Alexandria database"}, "ground_state": {"method": "r²SCAN", "program": "dft", "energy_above_hull_meV_per_atom": 16, "magnetic_order": "none"}, "notes_on_the_results": {"notes": ["The parameters are for atoms at rest. Velocities are for the γ ray of 77.3 keV. The splitting has the sign of eQVzz, for the ground level's tabulated quadrupole moment Q of +547 mb (Stone, IAEA, INDC(NDS)-0833, 2021).", "At Au the isomer shift comes out as +5.25 mm/s.", "By Löwdin's projections in the DFT code, Au's d orbitals hold 9.62 electrons, and dxy + dx²−y² − (dxz + dyz)/2 − dz² is −0.03, with z along the axis of Vzz. These counts move charge from anions to cations, so they compare only between sites with like neighbours, and to about 0.03 electron. A positive imbalance makes Vzz more positive, but uneven p orbitals, which aren't counted, often outweigh it.", "The isomer shift is against a source in Pt, from the density at the nucleus by a straight line that is fitted to the measured shifts of 12 sites. It misses those by nearly a fifth of their range, so the shift isn't given as a value."]}, "run_times": {"this_property": ["r²SCAN single point with electric field gradients (9 atoms, 2,268 k-points): 45 s on 16 vCPUs (Intel Xeon).", "r²SCAN single point with electric field gradients on a coarser k-mesh as a check (9 atoms, 1,080 k-points): 2.2 min on 4 vCPUs (Intel Xeon).", "r²SCAN single point (9 atoms, 525 k-points): 15 s on 16 vCPUs (AMD EPYC).", "Together these used 25 vCPU-minutes."]}}